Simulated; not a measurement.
{"formula": "SiO2", "space_group": "C222_1", "property": "surface energy and band edges", "of": {"face": "(0 1 0)", "termination": "half a plane of O, with O at 1.36 Å beneath it as cut"}, "method": {"name": "r²SCAN on a slab", "program": "dft"}, "notes": ["The cut leaves half of one plane on each side, and a face that ends in a whole plane can have very different values.", "The cut breaks 4.9 Si–O (1.61 Å) bonds per nm², for the two new faces together.", "The slab is bare and stoichiometric. A learned potential (PET-OMat) chose its cut and starting positions, from which r²SCAN relaxed it.", "The remaining notes are on the crystal's structure and ground state.", "The gap in r²SCAN is typically 20 to 30% too narrow, by our tests."], "caution": "Some of these results are doubtful; see the notes after them.", "values": {"surface_energy_J_per_m2": null, "ionisation_energy_eV": null, "electron_affinity_eV": null}, "structure": {"cell": {"a": 4.933, "b": 8.82, "c": 8.209}, "sites": [["Si", "8c", 0.0906, 0.1639, 0.4372], ["O", "4a", 0.809, 0, 0], ["O", "4b", 0, 0.1542, 0.25], ["O", "8c", 0.161, 0.2181, 0.9515]], "relaxed_in": "r²SCAN", "starting_structure": "a calculated one from the Materials Project", "slab": {"atoms": 72, "thickness_A": 13.2, "surface_cell": {"a": 8.21, "b": 9.87, "gamma": 90.0}}}, "ground_state": {"method": "r²SCAN", "program": "dft", "energy_above_hull_meV_per_atom": 9, "magnetic_order": "none"}, "notes_on_the_results": {"notes": ["More than 3.5 Å below the face, neighbouring atoms move 0.8 Å against each other as the slab relaxes, so it may no longer be a piece of this crystal. So its figures are unreliable, and none is given as a value.", "The remaining notes are on the crystal's structure and ground state.", "The crystal's relaxation began in space group P2_1 with 12 atoms in the primitive cell, and ended within 0.03 Å of the higher symmetry of space group C222_1.", "The crystal lies 9 meV per atom above another structure of this formula, a measured one (COD 9005017) in space group P3_221."], "on_the_method": {"known_error": "None applies, since it gives no value."}}, "run_times": {"this_property": ["The learned potential PET-OMat, first guess at the structure, which DFT may not use (12 atoms): 9 s on 4 vCPUs (AMD EPYC).", "The learned potential PET-OMat, screening and relaxations of candidate slabs, 3 runs (at most 128 atoms): from 2.5 min (1 face) to 11 min (13 faces) on 16 vCPUs, summing to 18 min.", "r²SCAN relaxation in a fixed cell, 4 runs (cell with vacuum): from 21 s (36 atoms, 8 k-points, 7 steps) to 82 s (48 atoms, 8 k-points, 26 steps) on 16 vCPUs (AMD EPYC), summing to 3.6 min.", "r²SCAN single point, 5 runs: from 10 s (12 atoms, 72 k-points) to 31 s (36 atoms, 12 k-points, cell with vacuum) on 4 vCPUs (AMD EPYC), summing to 92 s.", "r²SCAN single point, 3 runs (cell with vacuum): from 19 s (60 atoms, 12 k-points) to 27 s (48 atoms, 15 k-points) on 16 vCPUs (AMD EPYC), summing to 70 s.", "r²SCAN single point with band energies (60 atoms, 12 k-points, bands at 22 k-points, cell with vacuum): 52 s on 16 vCPUs (AMD EPYC).", "r²SCAN single point with band energies, 2 runs (12 atoms, bands at 1 k-point): 8 s (32 k-points) and 8 s (48 k-points) on 4 vCPUs (AMD EPYC).", "HSE06 single point with band energies (12 atoms, 32 k-points, bands at 1 k-point): 10 s on 16 vCPUs (AMD EPYC).", "HSE06 single point (36 atoms, 6 k-points, cell with vacuum): 41 s on 16 vCPUs (AMD EPYC).", "Together these used 6.6 vCPU-hours.", "These runs were for 3 cuts of its faces together."]}}